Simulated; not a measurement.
{"formula": "Mg4NiPtIn2", "space_group": "P-6m2", "property": "electric field gradients and quadrupole couplings", "method": {"name": "r²SCAN", "program": "dft", "known_error": "In our tests on 74 crystals, 83 quadrupole couplings of various elements lay typically 10% from the measured ones, and within 25% four times in five, though small ones can be far off."}, "notes": ["Spin–orbit coupling is left out, which can move the gradients at and beside Pt and In. In our tests it moved some heavy elements' by next to nothing, and Bi's in Bi₂Se₃ by over half."], "caution": "Some of these results are doubtful; see the notes after them.", "structure": {"cell": {"a": 4.571, "c": 8.419}, "sites": [["Mg", "2g", 0, 0, 0.325], ["Mg", "2h", "1/3", "2/3", 0.171], ["Ni", "1a", 0, 0, 0], ["Pt", "1d", "1/3", "2/3", 0.5], ["In", "1e", "2/3", "1/3", 0], ["In", "1f", "2/3", "1/3", 0.5]], "relaxed_in": "r²SCAN", "starting_structure": "a calculated one from the Open Quantum Materials Database"}, "values": {"sites": null}, "ground_state": {"method": "r²SCAN", "program": "dft", "energy_above_hull_meV_per_atom": 27, "magnetic_order": "none"}, "notes_on_the_results": {"notes": ["The gradients are for atoms at rest. Vzz is the tensor's principal value of largest size, in 10²¹ V/m², and η its asymmetry. A site's number counts its element's sites in the structure's order. None is given as a value, since a gradient at Pt didn't settle.", "The gradient at Pt didn't settle, since its Vzz of about +1.73 changes by 0.51 on a coarser mesh of k-points.", "Vzz at other sites: Mg1 −0.77, Mg2 −1.07, Ni −0.90, In1 +23.0, In2 +29.7.", "At another element's site that isn't called unsure, a coarser mesh of k-points may change the gradient by up to a quarter, or by 0.04 × 10²¹ V/m² where it is small."]}, "run_times": {"this_property": ["r²SCAN single point with electric field gradients (8 atoms, 3,240 k-points, 800 eV cutoff): 45 s on 16 vCPUs (AMD EPYC).", "r²SCAN single point with electric field gradients (8 atoms, 1,568 k-points, 800 eV cutoff): 91 s on 4 vCPUs (AMD EPYC).", "Together these used 18 vCPU-minutes."]}}